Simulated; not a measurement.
{"formula": "Nb3Br8", "space_group": "P-3m1", "property": "band gap and magnetic moments under pressure", "method": {"name": "r²SCAN+rVV10, from cells of slightly less and more volume with the shape and atoms relaxed, at 0 K", "program": "dft", "known_error": "In our tests of r²SCAN on nine mostly stiff crystals without moments, the gap's dE/d ln V was on average 1.0 eV from the measured one and its dE/dP 7 meV per GPa, though a soft crystal's error per GPa can be many times that, and those tests say nothing of a magnet's slopes."}, "notes": ["Its molecules, chains or layers are only weakly bound to one another, so the modulus, and any slope per GPa, is rough.", "The remaining notes are on the crystal's structure and ground state.", "r²SCAN+rVV10 can choose the wrong magnetic order, or give one to a crystal that really has none."], "caution": "Some of these results are doubtful; see the notes after them.", "values": {"gap_slope_with_pressure_meV_per_GPa": -17.6, "gap_slope_with_log_volume_eV": 0.47, "least_direct_gap_slope_with_log_volume_eV": 0.31, "log_moment_slope_with_log_volume": 0.21, "hydrostatic_bulk_modulus_GPa": 26.9}, "structure": {"cell": {"a": 7.09, "c": 13.031}, "sites": [["Nb", "6i", 0.4679, 0.5321, 0.246], ["Br", "2d", "1/3", "2/3", 0.0942], ["Br", "2d", "1/3", "2/3", 0.646], ["Br", "6i", 0.1633, 0.8367, 0.8637], ["Br", "6i", 0.1673, 0.8327, 0.381]], "relaxed_in": "r²SCAN+rVV10", "starting_structure": "a calculated one from the Materials Cloud three-dimensional crystals database, as copied in the data set Massive Atomic Diversity"}, "ground_state": {"method": "r²SCAN+rVV10", "program": "dft", "energy_above_hull_meV_per_atom": 0, "band_gap_eV": 0.57, "magnetic_order": "antiferromagnetic", "kind_of_order_is_decided_in_this_method": false}, "notes_on_the_results": {"notes": ["With 2% less and more volume (steps of 0.02 in ln V), and the shape and atoms relaxed, in the same magnetic order, the pressure changes by +0.60 and −0.48 GPa, which is a bulk modulus of 26.9 GPa. Each 1% of volume changes a by 0.14% and c by 0.71%.", "The r²SCAN+rVV10 gap changes by −10 meV when squeezed and by +9 meV when stretched, so dE/d ln V is 0.47 eV and dE/dP is −17.6 meV per GPa.", "The least direct gap changes by −7 meV when squeezed and by +6 meV when stretched, so its dE/d ln V is 0.31 eV and its dE/dP is −11.6 meV per GPa.", "The integral of the spin density's size, which is 0.11 μB per atom, changes by −0.44% when squeezed and by +0.42% when stretched, so d ln m/d ln V is 0.21.", "A slope of under 1 eV in the volume is within the method's error, so even its sign is unsure.", "The remaining notes are on the crystal's structure and ground state.", "The magnetic order is undecided, since the lowest states are too close to rank with confidence.", "The gap depends on the order: in r²SCAN+rVV10 and on the same k-points, another state, with a net moment of 1.0 μB per formula unit, has a gap that is 0.15 eV narrower.", "Where a spin is spread over several atoms, as here, the gap in r²SCAN+rVV10 was typically about half of HSE06's in our tests."]}, "run_times": {"this_property": ["r²SCAN+rVV10 relaxation in a fixed cell, 5 runs (22 atoms, 81 k-points, spin-polarised): from 27 s (1 step) to 81 s (5 steps) on 16 vCPUs (AMD EPYC), summing to 4.3 min.", "r²SCAN+rVV10 single point with band energies, 3 runs (22 atoms, 81 k-points, bands at 31 k-points, spin-polarised): 37 to 40 s each on 16 vCPUs (AMD EPYC), summing to 1.9 min.", "Together these used 1.7 vCPU-hours."]}}